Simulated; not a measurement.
{"formula": "LaCuTeSe", "space_group": "P2_1/c", "property": "band gap", "method": {"name": "HSE06, without phonons or spin–orbit coupling, but for the values that name the coupling", "program": "dft", "known_error": "In our tests on 80 compounds of Cu or Ag, HSE06 missed the measured gap by 0.35 eV on average, and was usually too narrow."}, "notes": ["The change that spin–orbit coupling makes to the gap is from HSE06 made self-consistent with it."], "structure": {"cell": {"a": 6.645, "b": 7.897, "c": 7.573, "beta": 94.96}, "sites": [["La", "4e", 0.1582, 0.0353, 0.2842], ["Cu", "4e", 0.4453, 0.655, 0.4549], ["Te", "4e", 0.3801, 0.1059, 0.7234], ["Se", "4e", 0.0967, 0.7254, 0.5002]], "relaxed_in": "r²SCAN+rVV10", "starting_structure": "a calculated one from the Open Quantum Materials Database"}, "values": {"band_gap_eV": 1.02, "gap_type": "direct", "valence_top_at": "Γ", "conduction_bottom_at": "Γ", "least_direct_gap_eV": 1.02, "band_gap_with_spin_orbit_eV": 0.81, "least_direct_gap_with_spin_orbit_eV": 0.81}, "ground_state": {"method": "r²SCAN+rVV10", "program": "dft", "energy_above_hull_meV_per_atom": 0, "band_gap_eV": 0.67, "band_gap_with_spin_orbit_eV": 0.51, "magnetic_order": "none"}, "run_times": {"this_property": ["HSE06 single point with band energies (16 atoms, 40 k-points, bands at 1 k-point): 39 s on 32 vCPUs (AMD EPYC).", "HSE06 single point (16 atoms, 40 k-points): 4.5 min on 32 vCPUs (AMD EPYC).", "HSE06 single point (16 atoms, 12 k-points): 19 s on 16 vCPUs (AMD EPYC).", "HSE06+SOC single point (16 atoms, 12 k-points): 2.3 min on 16 vCPUs (AMD EPYC).", "Together these used 3.4 vCPU-hours."]}}